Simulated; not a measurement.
{"material": "amorphous SiO₂/largely crystalline HfO₂ with an oxide layer of 75% Al and 25% Ca", "family": "dipole layers between amorphous silica and largely crystalline hafnia", "design": {"dopant": "Ca", "codopant": "Al", "share": 75}, "added_cations_1e14_per_cm2": {"Al": 5.44, "Ca": 1.81}, "method": "Learned potentials made this structure. NEP89 quenched the two films, and PET-MAD relaxed them, and then, with every mass set to 25 u, melted the middle of the stack at 5000 K, held it at 3200 K for 4.5 ps, cooled it to 1400 K in 9 ps and then to 100 K, and relaxed it. r²SCAN at 500 eV (PAW, Γ point, dipole correction) then relaxed it for up to 12 steps, towards 0.12 eV/Å. Atoms tagged 0 stayed where the potentials put them, and those tagged 2 moved as one body. The undoped stacks' and crystalline oxides' values were calculated beforehand in the DFT code, with the same PAW files. A threshold shift is the vacuum step of a blank, which is the same stack with a layer of HfO₂, less this stack's.", "check_against_measurements": "This method missed its check: for six elements, differences between mean shifts were 0.32 V off, where 0.25 was allowed and predicting no change gives 0.44. That supports a large change's direction, and not its size. The other quantities are unchecked. Measured with Al alone, in other stacks: +40 mV for each 10¹⁴/cm² (Suarez-Segovia et al., IEEE Electron Device Letters), and +0.12 V for 0.56 nm of its oxide (Zheng et al., IEEE Transactions on Electron Devices, 2022). No measured shift was compared for Ca.", "limits": "There is no silicon channel, gate metal or fixed charge, and the layer was put at the interface by hand. The potentials have no explicit long-range electrostatics. PET-MAD's energies favour large dipoles more than r²SCAN's do, so it probably exaggerates differences between layers. The slab's free faces can set its gap. The melt's height is fixed by an assumed volume for each oxide, which the added thickness mostly repeats.", "note": "This is one small glass. Its step scatters from glass to glass by 0.6 to 1.2 V, depending on the layer, so only the mean of many is a prediction. A state's shares are as the DFT code divides it among the atoms, and another division would give other shares.", "zero_of_the_shifts": "The blank only adds HfO₂ to HfO₂, which should shift nothing, yet its vacuum step lies 0.26 ± 0.05 V from that of the stack with no layer, for an unknown cause. So the zero of these shifts is unsure by about that much, and those from the blank were mostly more negative than the measured ones. This layer's mean shift is negative from the blank and positive from the stack with no layer, so the calculation doesn't show which way it moves a threshold.", "threshold_shift_of_all_cells_V": {"mean": -0.211, "standard_error": 0.076, "cells": 126, "mean_from_the_stack_with_no_layer": 0.06}, "r2SCAN": {"vacuum_step_hafnia_less_silica_eV": -0.974, "slab_gap_eV": 3.861, "highest_filled_state_shares": {"Si": 0.01, "O": 0.94, "Hf": 0.01, "Al": 0.04, "Ca": 0.0}, "lowest_empty_state_shares": {"Si": 0.0, "O": 0.4, "Hf": 0.6, "Al": 0.0, "Ca": 0.0}, "threshold_shift_V": -1.048, "largest_force_left_eV_per_angstrom": 0.085, "dopants": {"Al": {"effective_coordination_number": 4.16, "oxygen_bond_angstrom": 1.789, "share_of_its_oxygens_on_Si": 0.35, "share_of_its_oxygens_on_Hf": 0.55}, "Ca": {"effective_coordination_number": 4.66, "oxygen_bond_angstrom": 2.315, "share_of_its_oxygens_on_Si": 0.4, "share_of_its_oxygens_on_Hf": 0.6}}, "Si_O_Si_bridges": 43, "oxygens_on_one_Si": 10, "O_O_bonds": 0}, "structure_from_the_learned_potentials": {"cell_angstrom": [10.5, 10.5, 29.0], "elements": "Si O Si O Si O Si Si O O O Si O Si O O O Si O O O O Si O Si O O O O Si O O O O O O Si Si Si Si Si O O O O O Si O O O O O O O O O Si O O O Si Si O O O Si O Si O O Si Si O O Hf Hf O O Hf O Hf O O O O Hf Hf O Hf O Hf O O Hf O O O O O Hf O Hf O O O O Hf O O O O Hf O O Hf O O Hf Hf O O Hf O Hf Hf O Hf O O O Hf O O O Hf O O O O O O Hf Hf O O Al Al O Al O Ca O O Al O Al Ca Al O O O O O", "tags": "0101000011111101111111011001100100101110100001111000001000010100110100101212211221211221122211122111212111112212111122111222121212212212221212221111111111111111111", "positions_angstrom": [[3.743, 9.258, 7.536], [5.776, 3.41, 11.042], [0.996, 9.025, 6.694], [3.83, 1.649, 11.021], [5.669, 6.847, 7.702], [3.729, 0.395, 7.749], [1.188, 6.043, 6.375], [9.689, 3.949, 6.143], [8.492, 6.106, 14.519], [2.336, 8.216, 12.928], [7.822, 2.647, 12.353], [8.716, 1.628, 9.495], [1.242, 7.888, 10.666], [1.735, 4.24, 11.005], [6.398, 7.084, 9.127], [10.017, 8.0, 15.659], [2.375, 0.422, 12.717], [7.382, 3.68, 11.103], [0.432, 4.53, 10.082], [9.188, 0.886, 10.838], [2.938, 4.511, 16.149], [1.489, 2.641, 11.465], [3.985, 4.706, 6.496], [7.502, 0.008, 12.538], [2.3, 1.196, 11.312], [5.349, 4.508, 5.57], [6.988, 3.467, 7.404], [8.388, 3.174, 9.934], [1.4, 10.084, 14.84], [10.188, 5.199, 8.809], [9.614, 4.097, 7.771], [8.49, 8.584, 13.736], [8.946, 6.193, 9.093], [3.477, 3.138, 6.735], [1.81, 5.584, 11.965], [4.702, 2.614, 8.816], [3.118, 2.921, 16.007], [9.449, 7.348, 14.274], [4.391, 2.997, 10.323], [4.295, 1.884, 7.432], [8.676, 1.176, 12.35], [2.595, 9.152, 6.386], [4.532, 5.652, 7.746], [8.241, 4.316, 5.438], [0.747, 9.041, 8.305], [3.243, 4.153, 10.376], [1.35, 7.159, 12.146], [7.796, 7.938, 11.177], [0.015, 7.113, 13.049], [8.18, 1.117, 6.4], [0.695, 7.567, 6.028], [9.844, 1.242, 8.409], [0.072, 10.287, 6.206], [0.232, 5.026, 5.557], [1.798, 0.044, 10.254], [2.716, 5.594, 5.971], [6.854, 4.629, 6.252], [5.634, 1.477, 6.619], [7.288, 1.22, 8.81], [4.348, 2.42, 15.131], [9.772, 1.103, 6.758], [7.38, 8.807, 12.553], [5.046, 8.304, 7.199], [3.22, 8.6, 8.929], [7.484, 5.309, 11.07], [7.672, 6.654, 10.114], [6.85, 6.189, 6.762], [1.75, 9.023, 9.596], [0.929, 5.877, 7.986], [10.278, 2.436, 5.959], [2.47, 9.639, 13.674], [7.044, 1.832, 7.314], [6.903, 1.046, 16.366], [3.012, 2.976, 21.549], [5.496, 1.202, 18.059], [1.763, 6.468, 23.136], [5.866, 4.722, 23.559], [7.43, 5.376, 17.253], [2.763, 9.972, 19.391], [0.617, 4.718, 23.562], [1.764, 2.97, 23.136], [5.985, 8.41, 16.003], [8.261, 2.969, 21.55], [8.931, 2.61, 17.907], [10.009, 4.571, 16.281], [9.675, 8.218, 22.031], [7.013, 2.97, 23.136], [3.602, 2.408, 17.597], [2.666, 2.904, 19.399], [0.619, 8.218, 23.556], [4.426, 8.222, 22.031], [5.54, 9.972, 21.746], [4.187, 4.72, 19.774], [5.729, 5.073, 18.311], [1.6, 1.117, 19.689], [0.618, 1.22, 23.559], [8.26, 6.473, 21.549], [1.489, 10.204, 17.538], [8.952, 8.233, 20.032], [5.258, 8.3, 17.859], [3.06, 4.723, 23.508], [8.256, 6.401, 19.425], [0.289, 6.466, 21.746], [1.071, 2.924, 18.083], [4.133, 8.316, 19.782], [1.606, 8.223, 19.326], [8.169, 10.032, 19.496], [9.469, 9.769, 17.965], [0.291, 2.97, 21.745], [3.01, 9.969, 21.548], [1.626, 6.203, 17.607], [9.676, 4.718, 22.033], [1.694, 4.747, 19.692], [6.901, 4.792, 19.906], [0.086, 1.172, 18.164], [2.361, 8.068, 16.424], [8.31, 1.224, 23.507], [1.762, 9.968, 23.133], [0.544, 8.118, 17.475], [4.181, 1.16, 19.804], [6.57, 9.739, 18.3], [9.676, 1.221, 22.032], [5.868, 1.22, 23.561], [7.012, 6.471, 23.135], [7.819, 3.018, 19.515], [3.06, 8.22, 23.506], [2.784, 6.412, 19.401], [3.06, 1.222, 23.501], [6.873, 1.238, 19.626], [8.307, 4.721, 23.504], [4.426, 4.721, 22.032], [9.417, 4.621, 19.775], [8.311, 8.221, 23.508], [8.26, 9.972, 21.55], [0.201, 4.78, 18.05], [5.54, 2.971, 21.747], [3.011, 6.471, 21.549], [5.869, 8.223, 23.558], [9.44, 1.157, 19.902], [0.287, 9.969, 21.746], [6.456, 7.089, 18.878], [4.428, 1.22, 22.03], [7.014, 9.97, 23.137], [5.539, 6.472, 21.744], [6.156, 3.105, 18.125], [2.709, 9.782, 16.235], [3.046, 6.282, 16.228], [9.756, 1.11, 16.074], [4.999, 8.103, 14.562], [9.742, 6.697, 18.131], [6.174, 2.103, 14.26], [4.011, 10.053, 17.563], [3.793, 9.574, 14.649], [8.377, 4.931, 15.795], [7.755, 3.369, 15.244], [8.312, 2.151, 16.331], [8.046, 9.503, 16.069], [0.482, 1.179, 14.811], [1.77, 2.142, 15.487], [9.864, 1.192, 13.409], [4.182, 6.441, 17.739], [5.924, 8.435, 13.093], [4.072, 6.715, 14.891]]}, "structure_after_r2SCAN": {"cell_angstrom": [10.5, 10.5, 29.0], "elements": "Si O Si O Si O Si Si O O O Si O Si O O O Si O O O O Si O Si O O O O Si O O O O O O Si Si Si Si Si O O O O O Si O O O O O O O O O Si O O O Si Si O O O Si O Si O O Si Si O O Hf Hf O O Hf O Hf O O O O Hf Hf O Hf O Hf O O Hf O O O O O Hf O Hf O O O O Hf O O O O Hf O O Hf O O Hf Hf O O Hf O Hf Hf O Hf O O O Hf O O O Hf O O O O O O Hf Hf O O Al Al O Al O Ca O O Al O Al Ca Al O O O O O", "tags": "0101000011111101111111011001100100101110100001111000001000010100110100101212211221211221122211122111212111112212111122111222121212212212221212221111111111111111111", "positions_angstrom": [[3.743, 9.258, 7.536], [5.773, 3.341, 11.036], [0.996, 9.025, 6.694], [3.83, 1.567, 11.01], [5.669, 6.847, 7.702], [3.729, 0.395, 7.749], [1.188, 6.043, 6.375], [9.689, 3.949, 6.143], [8.481, 5.696, 14.296], [2.326, 8.053, 12.763], [7.78, 2.472, 12.293], [8.714, 1.581, 9.497], [1.189, 7.762, 10.561], [1.709, 4.129, 10.986], [6.398, 7.084, 9.127], [9.916, 7.584, 15.537], [2.415, 0.291, 12.706], [7.379, 3.594, 11.101], [0.428, 4.46, 10.044], [9.101, 0.715, 10.782], [2.887, 4.091, 15.964], [1.471, 2.533, 11.446], [3.985, 4.706, 6.496], [7.456, -0.165, 12.561], [2.305, 1.102, 11.322], [5.349, 4.508, 5.57], [6.988, 3.467, 7.404], [8.433, 3.122, 9.959], [1.313, 9.73, 14.703], [10.188, 5.199, 8.809], [9.614, 4.097, 7.771], [8.342, 8.272, 13.719], [8.946, 6.193, 9.093], [3.477, 3.138, 6.735], [1.77, 5.463, 11.94], [4.702, 2.614, 8.816], [3.042, 2.501, 15.83], [9.352, 7.018, 14.128], [4.382, 2.932, 10.335], [4.295, 1.884, 7.432], [8.622, 1.007, 12.298], [2.595, 9.152, 6.386], [4.532, 5.652, 7.746], [8.241, 4.316, 5.438], [0.747, 9.041, 8.305], [3.219, 4.063, 10.37], [1.291, 7.025, 12.037], [7.79, 7.86, 11.146], [-0.074, 6.99, 12.891], [8.18, 1.117, 6.4], [0.695, 7.567, 6.028], [9.844, 1.242, 8.409], [0.072, 10.287, 6.206], [0.232, 5.026, 5.557], [1.779, -0.041, 10.274], [2.716, 5.594, 5.971], [6.854, 4.629, 6.252], [5.634, 1.477, 6.619], [7.288, 1.22, 8.81], [4.234, 2.007, 14.904], [9.772, 1.103, 6.758], [7.294, 8.639, 12.524], [5.046, 8.304, 7.199], [3.22, 8.6, 8.929], [7.467, 5.232, 11.035], [7.656, 6.59, 10.099], [6.85, 6.189, 6.762], [1.739, 8.96, 9.589], [0.929, 5.877, 7.986], [10.278, 2.436, 5.959], [2.446, 9.438, 13.566], [7.044, 1.832, 7.314], [6.792, 0.603, 16.196], [2.883, 2.456, 21.37], [5.398, 0.715, 17.896], [1.634, 5.948, 22.956], [5.738, 4.203, 23.38], [7.314, 4.896, 17.012], [2.646, 9.478, 19.236], [0.488, 4.199, 23.382], [1.635, 2.45, 22.956], [5.871, 7.948, 15.854], [8.133, 2.45, 21.37], [8.83, 2.139, 17.744], [9.925, 4.102, 16.084], [9.546, 7.698, 21.852], [6.885, 2.451, 22.956], [3.517, 1.948, 17.403], [2.561, 2.412, 19.218], [0.49, 7.699, 23.376], [4.297, 7.702, 21.852], [5.412, 9.452, 21.566], [4.08, 4.216, 19.57], [5.636, 4.576, 18.095], [1.483, 0.621, 19.524], [0.49, 0.701, 23.379], [8.132, 5.954, 21.369], [1.373, 9.715, 17.392], [8.846, 7.725, 19.849], [5.155, 7.813, 17.712], [2.931, 4.204, 23.328], [8.152, 5.901, 19.254], [0.16, 5.947, 21.566], [0.973, 2.429, 17.912], [4.032, 7.808, 19.607], [1.508, 7.721, 19.166], [8.059, 9.531, 19.332], [9.364, 9.284, 17.815], [0.163, 2.451, 21.566], [2.881, 9.45, 21.368], [1.526, 5.722, 17.431], [9.547, 4.199, 21.853], [1.582, 4.254, 19.511], [6.789, 4.3, 19.695], [-0.029, 0.689, 18.015], [2.24, 7.605, 16.242], [8.182, 0.704, 23.328], [1.634, 9.449, 22.953], [0.437, 7.629, 17.332], [4.064, 0.667, 19.625], [6.482, 9.25, 18.115], [9.548, 0.701, 21.852], [5.739, 0.701, 23.381], [6.883, 5.952, 22.955], [7.701, 2.522, 19.346], [2.932, 7.701, 23.326], [2.683, 5.903, 19.212], [2.931, 0.702, 23.321], [6.755, 0.74, 19.453], [8.179, 4.202, 23.324], [4.297, 4.202, 21.853], [9.302, 4.112, 19.593], [8.182, 7.701, 23.328], [8.131, 9.452, 21.37], [0.096, 4.284, 17.866], [5.411, 2.451, 21.567], [2.882, 5.951, 21.369], [5.74, 7.704, 23.379], [9.313, 0.658, 19.73], [0.158, 9.45, 21.566], [6.366, 6.59, 18.684], [4.299, 0.701, 21.85], [6.885, 9.451, 22.957], [5.411, 5.953, 21.565], [6.066, 2.61, 17.938], [2.595, 9.317, 16.113], [2.973, 5.857, 16.024], [9.641, 0.648, 15.928], [4.883, 7.748, 14.409], [9.64, 6.19, 17.962], [6.074, 1.676, 14.087], [3.898, 9.565, 17.421], [3.722, 9.25, 14.58], [8.31, 4.494, 15.575], [7.68, 2.919, 15.06], [8.201, 1.706, 16.168], [7.908, 9.064, 15.979], [0.391, 0.818, 14.709], [1.666, 1.771, 15.354], [9.859, 0.975, 13.285], [4.087, 5.974, 17.538], [5.818, 8.252, 12.983], [3.95, 6.343, 14.656]]}, "run_times": ["melt and quench of 2 cells with the learned potential PET-MAD, 64 runs (163 atoms): 1,989 to 5,285 s each on 4 vCPUs (AMD EPYC, Intel Xeon).", "r²SCAN relaxation, 127 runs (163 atoms): 100 to 832 s each on 16 vCPUs (AMD EPYC, Intel Xeon).", "HSE06 single point, 4 runs (163 atoms): 403 to 799 s each on 16 vCPUs (AMD EPYC, Intel Xeon)."]}